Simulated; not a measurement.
{"series": "Guests put into the same voids of amorphous Ti₃₅Al₁₅N₅₀, in which only the guest changes", "guest": "Bi", "host": "amorphous Ti₃₅Al₁₅N₅₀", "what": "One extra Bi atom, put in turn into each cell's roomiest void and the roomiest that lies 4.5 Å or more from that, and the lowest way that was found out of the place in which it comes to rest. That can be the site of a host atom, which it has pushed away. These are single hops, often uphill or with neighbours moving too, and not a path across the film.", "method": "Plane-wave PAW DFT in our DFT code, in neutral cells at the host's own lattice, with a Gaussian smearing of 0.1 eV and no vibrational terms. r²SCAN relaxed the atoms to about 0.025 eV/Å, and ran climbing-image elastic bands to 0.06, at the one k-point (¼, ¼, ¼) and without the program's default test that a top has only one unstable direction. Its energies are single points with a search for lower electronic states, on a shifted 2×2×2 mesh, with a smooth cutoff centred on 510 eV, and are extrapolated to no smearing. PBEsol and RPBE have the same structures, scaled to the host's volume in that functional, with no relaxation or search of their own, so a very low barrier can come out negative. They start from r²SCAN's state, or for a foreign guest from V to Ni afresh, with a moment on it.", "search": "The learned potential PET-MAD-S 1.6 let the guest fall, up to six times, to any lower state that it found within 2 Å or behind a barrier under 0.3 eV. It then pulled it in up to 16 directions until it rested in a well 2 Å or more away, and relaxed up to six of those paths. r²SCAN ran up to four of the lowest. From r²SCAN's start, another learned potential then made bands to up to 32 points around the guest, and r²SCAN ran up to three of the lowest. Where r²SCAN met a lower start, both searches proposed again from there, for up to six rounds in all. r²SCAN's lowest band from the last start that moves the guest 1.8 Å or more is given, with any that ends in a well preferred. In 1 of the voids a like guest's result pointed to a much lower path or site, so its path, or its whole structure with this guest in its place, was tried too, with more rounds from any lower start. ", "definitions": "The solution energy is the cell's with the guest, less the host's and that of an atom of the guest's element. Where the host relaxed to a lower state once the guest was taken out, that state is the reference (host_settled_by_eV). The barrier is the path's top over its start, and the top over the element is the sum of those two. Any settling of the glass along the path counts in its top and end. Where the guest's resting place includes the chief moves of a still lower state, which the same cell reached once a guest was taken out in another run, that one is the reference (host_settled_in_another_run_by_eV). An element's reference is its crystal, relaxed in each functional: rhombohedral Bi. A rate is (kT/h) exp(−barrier/kT), with that prefactor assumed, for a guest that is already at the start. It ignores the hop back, and so is no rate of diffusion. Neighbours lie within 0.45 Å of the sum of the two covalent radii. Charges and volumes are Bader's, and are null where the program warned of unstable basins at or beside the guest, and for Be, whose charges proved erratic. Moments are Hirshfeld's, and in a host that is otherwise no magnet a small one on the cell alone may be an artefact. atoms_near lists those within 3.6 Å of the guest, by their x, y and z from it in Å. band is at the one k-point, and gives each image's distance of the guest from its start in Å, and its energy in eV. Of the other bands, an unfinished one was usually stopped as too high, so its top is no saddle, and one to no well ends under 0.05 eV below its top. band's_warnings are the program's own codes. estimated_change_at_a_relaxed_volume_eV comes from the pressures and the bulk modulus, and isn't included in any value.", "lab_check": "This missed its check. It rests on three loose measurements of Cu's activation energy, with a mark of 25% on average. The last probably includes the energy of solution, and our mean top over the element is 58% under it. We found no value that we could use for amorphous Ta–N, Ta–Si–N, Ti–Si–N, W–N or a carbide. In 32 scored cases in metallic glasses the same barrier was on average 53% off, and too low in all. So these single hops' barriers and rates shouldn't be taken for those of long-range diffusion. No solution energy was checked.", "known_errors": "Sites differ, so in nitrides and carbides a case's mean solution energy has a standard error of about 0.24 eV (34% of its typical size), and its mean barrier one of 0.23 eV (18%). In other hosts those are 0.16 eV (26%) and 0.18 eV (16%). A missed path leaves a barrier too high, and a missed site leaves a solution energy too high and usually its barrier too low. A settling of the glass that no run exposed counts as binding, and leaves a solution energy too low. The later rounds of the search lowered the first round's top by over 0.1 eV in 161 of 791 voids. In 5% of hops the motion across the top is chiefly the host's, so the barrier of the guest's own step may differ. In 15 cases, a search twice as hard from another seed moved 90 solution energies by a mean of 0.24 eV (31% of their mean size): 22 down and 14 up by over 0.1 eV, and at worst by 2.0. It moved 88 barriers by a mean of 0.29 eV (22% of their mean size): 22 down and 24 up by over 0.1 eV, and at worst by 2.5. It moved those 15 cases' mean barriers by a mean of 0.16 eV (12% of their mean size). Going from the one k-point to the mesh moved 1309 barriers of voids and vacancies by a mean of 0.05 eV (5% of their mean size), and a 3×3×3 mesh then moved 16 voids' barriers by a mean of 0.02 eV (1% of their mean size). VASP's r²SCAN, on the same structures, differed from 23 barriers by a mean of 0.005 eV (0.5% of their mean size). The test of a top's order left 13 voids' barriers unchanged, 12 of them in metallic glasses. Three more, in trial cells of nitrides, gave no comparison, as the repeat found a lower start. No larger cell was tried.", "the_host": {"cells": "3 periodic cells with no surface, chosen from four or five for a low energy and no strong Bragg peak, though so small a cell can be partly ordered or demixed. Learned potentials quenched them from the melt (NEP89, under 1 GPa, at about 400 K/ps; PET-MAD-S 1.6 at about 200 K/ps), with springs to keep hot anions from pairing. The learned PET-MAD-S 1.6 annealed each briefly and kept whichever of 430 or more local disturbances, swaps of unlike atoms among them, lowered it, and r²SCAN relaxed it to about zero stress. Such a glass can still settle further, and a deposited film can be more porous, less pure or crystalline.", "atoms_in_a_cell": {"Al": 18, "N": 60, "Ti": 42}, "in_r²SCAN_without_spin": {"density_g_cm3": 4.16, "one_cell's_rough_bulk_modulus_GPa": 170, "states_at_the_Fermi_level_per_eV_and_atom": 0.29, "mean_Bader_charges_e": {"Al": 2.34, "N": -1.94, "Ti": 1.77}}}, "over_the_voids": {"solution_energy_eV": {"count": 6, "mean": {"r²SCAN": 1.72, "PBEsol": 1.43, "RPBE": 1.77}, "r²SCAN's_range": [4.75], "r²SCAN's_standard_error": 0.74, "methods'_agreement_beyond_0.05_eV": {"on_each_member's_sign": {"agree": 5, "disagree": 0, "too_close_to_tell": 1}, "on_each_pair's_order": {"agree": 13, "disagree": 1, "too_close_to_tell": 1}}}, "barrier_eV": {"count": 6, "mean": {"r²SCAN": 2.68, "PBEsol": 2.23, "RPBE": 2.42}, "r²SCAN's_range": [1.39, 4.53], "r²SCAN's_standard_error": 0.56, "methods'_agreement_beyond_0.05_eV": {"on_each_member's_sign": {"agree": 6, "disagree": 0}, "on_each_pair's_order": {"agree": 12, "disagree": 2, "too_close_to_tell": 1}}}, "top_over_the_element_eV": {"count": 6, "mean": {"r²SCAN": 4.4, "PBEsol": 3.66, "RPBE": 4.19}, "r²SCAN's_range": [9.27], "r²SCAN's_standard_error": 1.21, "methods'_agreement_beyond_0.05_eV": {"on_each_member's_sign": {"agree": 6, "disagree": 0}, "on_each_pair's_order": {"agree": 15, "disagree": 0}}}}, "voids": [{"cell": 1, "doubts": ["Some of these results are doubtful; see the notes after them."], "solution_energy_eV": {"r²SCAN": 0.56, "PBEsol": 0.24, "RPBE": 0.8}, "barrier_eV": {"r²SCAN": 1.77, "PBEsol": 1.27, "RPBE": 1.33}, "top_over_the_element_eV": {"r²SCAN": 2.33, "PBEsol": 1.51, "RPBE": 2.13}, "end_over_start_eV": {"r²SCAN": -0.44, "PBEsol": -0.69, "RPBE": -0.46}, "log10_of_the_hop's_rate_per_s": {"100 °C": {"r²SCAN": -11.0, "PBEsol": -4.3, "RPBE": -5.1, "spread": 6.7}, "400 °C": {"r²SCAN": -0.1, "PBEsol": 3.6, "RPBE": 3.2, "spread": 3.7}}, "host_settled_by_eV": {"r²SCAN": 1.92}, "in_r²SCAN": {"start's_distance_from_the_void_Å": 1.6, "at_the_start": {"neighbours": {"Al": {"count": 2, "shortest_Å": 2.81, "mean_Å": 2.9}, "Ti": {"count": 4, "shortest_Å": 2.82, "mean_Å": 2.94}}, "charge_e": -1.01, "volume_Å³": 34.4, "moment_μB": 0.0, "atoms_near": "Al -1.42 1.93 -1.46; Ti -0.45 1.31 2.46; N 2.58 -0.63 -1.17; Ti 2.73 1.07 -0.09; Ti -2.91 -0.35 0.10; Al 1.01 -0.33 -2.79; N -2.00 -2.21 0.18; N 2.53 0.25 1.67; Ti 2.45 -1.68 0.70; N -2.24 1.06 1.87; N 0.16 -1.96 -2.57; N -0.74 3.19 -0.31; Al -1.17 -2.75 -1.47; N -3.11 1.12 -1.34"}, "host_atoms_displaced_over_1_Å_at_the_start": {"Al": 7, "N": 10, "Ti": 7}, "rise_in_the_cell's_pressure_on_insertion_GPa": 2.01, "estimated_change_at_a_relaxed_volume_eV": {"solution_energy": 0.09, "barrier": -0.11}, "at_the_top": {"neighbours": {"N": {"count": 1, "shortest_Å": 2.31, "mean_Å": 2.31}, "Ti": {"count": 5, "shortest_Å": 2.68, "mean_Å": 3.01}}, "charge_e": 0.12, "volume_Å³": 30.4, "moment_μB": 0.0, "cell's_moment_μB": 0.1, "atoms_near": "N 1.40 1.49 1.06; N -2.54 -0.82 -0.09; Ti -2.19 0.28 1.52; N -0.86 1.24 -2.33; Ti 2.74 0.10 1.03; Ti 1.09 1.51 -2.30; N 2.55 -1.68 -0.05; Ti -2.74 0.79 -1.37; N 2.82 1.07 -1.11; Ti 2.67 -0.82 -1.78; Al 0.65 -0.65 3.32; N 0.69 -2.35 2.56; N -1.36 -0.13 3.33"}, "moving_most_across_the_top": "the guest", "at_the_end": {"neighbours": {"Ti": {"count": 7, "shortest_Å": 2.73, "mean_Å": 2.99}}, "charge_e": -0.97, "volume_Å³": 32.9, "moment_μB": 0.0}, "jump_Å": 3.5, "neighbours_left_behind": 5, "other_atoms_that_moved_over_1_Å": ["N 2.8", "Ti 2.1", "Ti 1.5"], "band": [[0.0, 0.0], [0.3, 0.29], [0.2, 0.27], [0.2, -0.04], [1.4, 0.09], [1.4, 0.71], [1.6, 0.57], [2.5, 1.83], [3.0, 1.69], [3.4, 0.95], [3.5, -0.45]], "band's_warnings": ["neb_end_point"], "other_bands'_tops_eV": ["2.25 (unfinished)"], "moved_with_spin": false, "rise_in_the_cell's_pressure_from_start_to_top_GPa": 1.97}, "notes_on_the_results": {"doubts": ["The guest was still finding lower places when its search ended, so fewer ways out of the last were tried.", "The host settled by 1.9 eV around this guest, so its cell is no longer quite the one that other guests met."]}}, {"cell": 1, "solution_energy_eV": {"r²SCAN": 2.34, "PBEsol": 1.97, "RPBE": 2.37}, "barrier_eV": {"r²SCAN": 1.39, "PBEsol": 1.25, "RPBE": 1.2}, "top_over_the_element_eV": {"r²SCAN": 3.74, "PBEsol": 3.22, "RPBE": 3.57}, "end_over_start_eV": {"r²SCAN": 0.53, "PBEsol": 0.58, "RPBE": 0.54}, "log10_of_the_hop's_rate_per_s": {"100 °C": {"r²SCAN": -5.9, "PBEsol": -4.0, "RPBE": -3.3, "spread": 2.6}, "400 °C": {"r²SCAN": 2.7, "PBEsol": 3.8, "RPBE": 4.2, "spread": 1.5}}, "in_r²SCAN": {"start's_distance_from_the_void_Å": 0.9, "at_the_start": {"neighbours": {"Al": {"count": 2, "shortest_Å": 2.57, "mean_Å": 2.8}, "N": {"count": 1, "shortest_Å": 2.27, "mean_Å": 2.27}, "Ti": {"count": 3, "shortest_Å": 2.77, "mean_Å": 2.96}}, "charge_e": -0.43, "volume_Å³": 29.2, "moment_μB": 0.0, "atoms_near": "N -1.81 -0.71 -1.17; Al -1.10 -0.89 2.15; N 1.53 1.32 1.75; Ti 2.61 0.73 -0.57; N 2.68 -0.89 0.58; Ti -0.69 -2.16 -1.84; Al -2.47 1.00 -1.45; N 0.57 -1.56 2.59; Ti 1.94 -2.51 -0.40; N -1.13 2.27 -1.96; Al 0.27 1.52 -2.92; Al -0.60 3.26 -0.45; Al -2.74 -2.00 -0.16; N 2.12 1.48 -2.37; N -2.11 -2.33 1.60; Ti 1.07 0.29 3.39"}, "host_atoms_displaced_over_1_Å_at_the_start": {}, "rise_in_the_cell's_pressure_on_insertion_GPa": 2.85, "estimated_change_at_a_relaxed_volume_eV": {"solution_energy": -0.27, "barrier": -0.03}, "at_the_top": {"neighbours": {"Al": {"count": 3, "shortest_Å": 2.81, "mean_Å": 2.95}, "N": {"count": 2, "shortest_Å": 2.25, "mean_Å": 2.43}, "Ti": {"count": 3, "shortest_Å": 2.57, "mean_Å": 2.68}}, "charge_e": -0.21, "volume_Å³": 26.3, "moment_μB": 0.0}, "moving_most_across_the_top": "the guest", "at_the_end": {"neighbours": {"Al": {"count": 2, "shortest_Å": 2.69, "mean_Å": 2.71}, "Ti": {"count": 5, "shortest_Å": 2.6, "mean_Å": 2.68}}, "charge_e": -1.16, "volume_Å³": 28.7, "moment_μB": 0.0}, "jump_Å": 2.61, "neighbours_left_behind": 3, "other_atoms_that_moved_over_1_Å": [], "band": [[0.0, 0.0], [0.2, 0.15], [0.4, 0.77], [0.8, 1.43], [1.5, 1.12], [2.1, 0.81], [2.6, 0.62]], "other_bands'_tops_eV": ["1.43"], "moved_with_spin": false, "rise_in_the_cell's_pressure_from_start_to_top_GPa": 0.17}}, {"cell": 2, "took_the_site_of_a_host_atom": "Al", "solution_energy_eV": {"r²SCAN": 2.42, "PBEsol": 2.25, "RPBE": 2.37}, "barrier_eV": {"r²SCAN": 4.31, "PBEsol": 4.0, "RPBE": 3.91}, "top_over_the_element_eV": {"r²SCAN": 6.73, "PBEsol": 6.26, "RPBE": 6.28}, "end_over_start_eV": {"r²SCAN": 3.93, "PBEsol": 3.65, "RPBE": 3.52}, "log10_of_the_hop's_rate_per_s": {"100 °C": {"r²SCAN": -45.3, "PBEsol": -41.1, "RPBE": -39.9, "spread": 5.4}, "400 °C": {"r²SCAN": -19.1, "PBEsol": -16.8, "RPBE": -16.1, "spread": 3.0}}, "host_settled_in_another_run_by_eV": {"r²SCAN": 0.27}, "in_r²SCAN": {"start's_distance_from_the_void_Å": 1.6, "at_the_start": {"neighbours": {"Al": {"count": 1, "shortest_Å": 3.04, "mean_Å": 3.04}, "Ti": {"count": 6, "shortest_Å": 2.88, "mean_Å": 3.03}}, "charge_e": -0.92, "volume_Å³": 34.9, "moment_μB": 0.0, "cell's_moment_μB": 1.6, "atoms_near": "Ti 0.67 2.69 0.78; Ti 2.42 1.18 -1.12; Ti 0.85 -2.40 -1.45; Al 1.18 -1.27 2.50; Ti -1.32 -0.91 -2.63; N 2.56 -0.87 -1.50; Ti -2.48 1.86 -0.07; N -2.61 0.43 -1.65; N -0.93 2.99 -0.40; Ti 2.66 0.80 1.75; N 1.13 0.50 3.06; N -0.15 -2.47 2.40; N 2.76 -1.41 1.55; N -0.89 -2.75 -2.14"}, "host_atoms_displaced_over_1_Å_at_the_start": {"Al": 1, "N": 10, "Ti": 2}, "rise_in_the_cell's_pressure_on_insertion_GPa": 4.27, "estimated_change_at_a_relaxed_volume_eV": {"solution_energy": -0.44, "barrier": -0.27}, "at_the_top": {"neighbours": {"Al": {"count": 1, "shortest_Å": 2.83, "mean_Å": 2.83}, "Ti": {"count": 5, "shortest_Å": 2.6, "mean_Å": 2.98}}, "charge_e": -0.62, "volume_Å³": 32.2, "moment_μB": 0.0, "cell's_moment_μB": 0.6, "atoms_near": "Ti 2.37 -0.99 -0.41; N -1.25 -1.21 -2.12; Ti -1.91 -1.78 0.91; N -2.50 0.35 1.18; Al -1.96 2.03 0.15; N 2.62 1.22 -0.32; Ti 1.32 2.40 -1.60; Ti 2.56 1.08 1.55; N -0.57 3.07 -0.65; Ti 0.89 -2.06 2.27; N 2.66 -1.08 1.48; N -2.67 1.26 -1.39; N -0.65 2.70 2.19"}, "moving_most_across_the_top": "the guest", "at_the_end": {"neighbours": {"Al": {"count": 1, "shortest_Å": 2.94, "mean_Å": 2.94}, "N": {"count": 1, "shortest_Å": 2.21, "mean_Å": 2.21}, "Ti": {"count": 5, "shortest_Å": 2.61, "mean_Å": 3.03}}, "charge_e": -0.07, "volume_Å³": 28.6, "moment_μB": 0.0, "cell's_moment_μB": 0.8}, "jump_Å": 3.49, "neighbours_left_behind": 6, "other_atoms_that_moved_over_1_Å": ["N 1.8", "Ti 1.4", "Ti 1.2"], "band": [[0.0, 0.0], [0.1, 0.07], [0.0, 0.11], [0.1, 0.21], [0.4, 0.56], [0.4, 1.57], [0.5, 2.36], [1.7, 3.68], [2.7, 4.15], [3.2, 3.86], [3.5, 3.78]], "other_bands'_tops_eV": ["4.48 (to no well)"], "moved_with_spin": false, "rise_in_the_cell's_pressure_from_start_to_top_GPa": 1.15}}, {"cell": 2, "took_the_site_of_a_host_atom": "Al", "solution_energy_eV": {"r²SCAN": 4.75, "PBEsol": 4.23, "RPBE": 4.47}, "barrier_eV": {"r²SCAN": 4.53, "PBEsol": 4.15, "RPBE": 4.1}, "top_over_the_element_eV": {"r²SCAN": 9.27, "PBEsol": 8.37, "RPBE": 8.57}, "end_over_start_eV": {"r²SCAN": 4.3, "PBEsol": 4.16, "RPBE": 3.87}, "log10_of_the_hop's_rate_per_s": {"100 °C": {"r²SCAN": -48.2, "PBEsol": -43.1, "RPBE": -42.4, "spread": 5.8}, "400 °C": {"r²SCAN": -20.7, "PBEsol": -17.9, "RPBE": -17.5, "spread": 3.2}}, "in_r²SCAN": {"start's_distance_from_the_void_Å": 1.9, "at_the_start": {"neighbours": {"Al": {"count": 4, "shortest_Å": 2.85, "mean_Å": 2.93}, "N": {"count": 1, "shortest_Å": 2.28, "mean_Å": 2.28}, "Ti": {"count": 3, "shortest_Å": 3.2, "mean_Å": 3.25}}, "charge_e": -0.52, "volume_Å³": 30.9, "moment_μB": 0.0, "atoms_near": "N 0.17 -1.97 1.13; Al 1.69 2.19 0.65; N 0.93 2.42 -1.19; Al -0.68 1.85 2.07; Al 1.61 0.98 -2.18; N -1.78 1.90 -1.42; Al -0.58 -1.44 2.72; N -1.99 -1.34 -2.11; Ti -1.62 0.44 -2.72; Ti 2.22 -2.13 1.05; N 2.44 -0.78 -2.03; Ti -0.72 3.19 -0.35; N -0.46 0.45 3.28; N 0.29 0.71 -3.40; Al -3.02 1.81 0.04; Al -0.78 -3.45 0.47"}, "host_atoms_displaced_over_1_Å_at_the_start": {"Al": 1, "N": 3}, "rise_in_the_cell's_pressure_on_insertion_GPa": 3.6, "estimated_change_at_a_relaxed_volume_eV": {"solution_energy": -0.32, "barrier": -0.15}, "at_the_top": {"neighbours": {"Al": {"count": 3, "shortest_Å": 2.65, "mean_Å": 2.83}, "N": {"count": 2, "shortest_Å": 2.51, "mean_Å": 2.56}, "Ti": {"count": 4, "shortest_Å": 2.8, "mean_Å": 3.07}}, "charge_e": null, "moment_μB": 0.0, "cell's_moment_μB": 0.2, "atoms_near": "N 1.68 1.83 -0.37; N -1.96 -0.23 1.69; Al -2.03 1.48 0.85; N -1.04 -2.48 -0.61; Ti 2.77 0.10 0.38; Ti 1.00 -2.54 -0.79; Al 0.65 2.13 -1.86; Al -1.85 -2.07 1.03; N 2.21 -1.22 1.93; N -1.18 2.99 -0.21; N 2.76 -1.35 -1.08; Ti 1.37 0.25 2.97; N -0.76 1.39 -2.90; Ti 0.26 3.06 1.40; N -0.27 1.69 2.97"}, "moving_most_across_the_top": "the guest", "at_the_end": {"neighbours": {"Al": {"count": 3, "shortest_Å": 2.62, "mean_Å": 2.9}, "N": {"count": 2, "shortest_Å": 2.42, "mean_Å": 2.42}, "Ti": {"count": 5, "shortest_Å": 2.79, "mean_Å": 3.09}}, "charge_e": -0.27, "volume_Å³": 28.1, "moment_μB": 0.0, "cell's_moment_μB": 0.4}, "jump_Å": 2.72, "neighbours_left_behind": 4, "other_atoms_that_moved_over_1_Å": ["Ti 1.7", "N 1.5", "N 1.5", "N 1.4", "N 1.3", "N 1.0"], "band": [[0.0, 0.0], [0.1, 0.56], [0.2, 0.6], [0.2, 2.35], [0.7, 3.48], [2.1, 4.62], [2.7, 4.36]], "moved_with_spin": false, "rise_in_the_cell's_pressure_from_start_to_top_GPa": 0.79}}, {"cell": 3, "solution_energy_eV": {"PBEsol": -0.45, "RPBE": 0.01}, "barrier_eV": {"r²SCAN": 1.95, "PBEsol": 0.8, "RPBE": 1.86}, "top_over_the_element_eV": {"PBEsol": 0.35, "RPBE": 1.87}, "end_over_start_eV": {"r²SCAN": 1.54, "PBEsol": 0.44, "RPBE": 1.45}, "log10_of_the_hop's_rate_per_s": {"100 °C": {"r²SCAN": -13.4, "PBEsol": 2.1, "RPBE": -12.2, "spread": 15.5}, "400 °C": {"r²SCAN": -1.4, "PBEsol": 7.2, "RPBE": -0.8, "spread": 8.6}}, "in_r²SCAN": {"start's_distance_from_the_void_Å": 2.2, "at_the_start": {"neighbours": {"Al": {"count": 1, "shortest_Å": 2.8, "mean_Å": 2.8}, "Ti": {"count": 6, "shortest_Å": 2.92, "mean_Å": 3.19}}, "charge_e": -1.03, "volume_Å³": 37.4, "moment_μB": 0.0, "atoms_near": "Al -2.70 -0.74 0.16; N -1.70 1.09 -1.98; Ti 1.03 0.45 2.70; Ti -1.47 -0.76 -2.55; Ti -0.97 2.72 -1.09; N 2.53 -0.39 1.78; N -0.61 1.50 2.86; Ti 1.28 -2.75 -1.33; Ti 3.10 -1.14 0.11; N 1.81 -2.81 0.55; N 2.51 -1.18 -2.03; Ti 0.26 3.03 1.67"}, "host_atoms_displaced_over_1_Å_at_the_start": {"Al": 1, "N": 3, "Ti": 4}, "rise_in_the_cell's_pressure_on_insertion_GPa": 3.74, "estimated_change_at_a_relaxed_volume_eV": {"solution_energy": -0.36, "barrier": 0.26}, "at_the_top": {"neighbours": {"Al": {"count": 1, "shortest_Å": 3.0, "mean_Å": 3.0}, "N": {"count": 1, "shortest_Å": 2.56, "mean_Å": 2.56}, "Ti": {"count": 5, "shortest_Å": 2.96, "mean_Å": 3.17}}, "charge_e": -0.08, "volume_Å³": 32.8, "moment_μB": 0.0, "cell's_moment_μB": 0.5, "atoms_near": "N -1.20 -1.28 1.86; N 0.42 2.22 -1.55; N 1.63 -0.04 2.39; N -0.40 -0.49 -2.85; Ti 0.58 -1.73 2.33; Ti 2.22 1.94 -0.48; Al -1.20 -1.91 -1.97; Ti -2.88 -0.67 1.12; N -2.33 -2.08 -0.49; Al -1.47 2.26 -1.89; Ti 3.05 -0.79 1.15; Ti -0.10 3.40 0.10; N 1.47 2.84 1.49; Ti 0.70 1.10 -3.30"}, "moving_most_across_the_top": "the guest", "at_the_end": {"neighbours": {"Al": {"count": 1, "shortest_Å": 2.96, "mean_Å": 2.96}, "N": {"count": 1, "shortest_Å": 2.45, "mean_Å": 2.45}, "Ti": {"count": 5, "shortest_Å": 2.87, "mean_Å": 3.11}}, "charge_e": -0.19, "volume_Å³": 30.9, "moment_μB": 0.0, "cell's_moment_μB": 0.7}, "jump_Å": 3.89, "neighbours_left_behind": 6, "other_atoms_that_moved_over_1_Å": ["Ti 2.6", "N 1.8", "N 1.8", "N 1.7", "N 1.6", "N 1.5", "N 1.4", "N 1.3", "Al 1.1", "Ti 1.1", "Ti 1.0"], "band": [[0.0, 0.0], [0.3, 0.48], [0.6, 0.62], [0.6, 0.7], [1.2, 0.38], [1.3, 0.44], [1.0, 0.82], [1.0, 0.31], [0.7, 0.85], [3.0, 1.85], [3.9, 1.46]], "moved_with_spin": false, "rise_in_the_cell's_pressure_from_start_to_top_GPa": -1.85}}, {"cell": 3, "doubts": ["Some of these results are doubtful; see the notes after them."], "solution_energy_eV": {"r²SCAN": 0.39, "PBEsol": 0.32, "RPBE": 0.59}, "barrier_eV": {"r²SCAN": 2.12, "PBEsol": 1.9, "RPBE": 2.14}, "top_over_the_element_eV": {"r²SCAN": 2.51, "PBEsol": 2.23, "RPBE": 2.73}, "end_over_start_eV": {"r²SCAN": 0.47, "PBEsol": 0.42, "RPBE": 0.47}, "log10_of_the_hop's_rate_per_s": {"100 °C": {"r²SCAN": -15.8, "PBEsol": -12.8, "RPBE": -15.9, "spread": 3.1}, "400 °C": {"r²SCAN": -2.7, "PBEsol": -1.1, "RPBE": -2.8, "spread": 1.7}}, "host_settled_by_eV": {"r²SCAN": 1.36}, "in_r²SCAN": {"start's_distance_from_the_void_Å": 4.0, "at_the_start": {"neighbours": {"Al": {"count": 2, "shortest_Å": 2.77, "mean_Å": 2.94}, "Ti": {"count": 5, "shortest_Å": 2.63, "mean_Å": 2.82}}, "charge_e": -1.19, "volume_Å³": 33.2, "moment_μB": 0.0, "cell's_moment_μB": 0.2, "atoms_near": "Ti -1.09 2.33 0.53; Ti 0.84 -2.17 1.48; Al -1.70 -0.70 2.07; Ti 0.54 -2.23 -1.58; N 2.22 -0.87 -1.46; Ti -2.16 -1.93 -0.51; Ti -1.57 0.34 -2.53; N 0.12 -0.83 2.94; Al 1.56 0.37 -2.68; N -1.35 -1.81 -2.55; N -2.52 1.74 -1.63; N -0.03 0.99 -3.33; N 0.02 2.88 2.04; N -0.40 3.43 -0.82; Al 3.44 -0.94 -0.10; N 2.78 -1.69 1.54"}, "host_atoms_displaced_over_1_Å_at_the_start": {"Al": 3, "N": 11, "Ti": 11}, "rise_in_the_cell's_pressure_on_insertion_GPa": 2.51, "estimated_change_at_a_relaxed_volume_eV": {"solution_energy": -0.05, "barrier": 0.03}, "at_the_top": {"neighbours": {"Al": {"count": 1, "shortest_Å": 2.81, "mean_Å": 2.81}, "Ti": {"count": 7, "shortest_Å": 2.89, "mean_Å": 3.15}}, "charge_e": -1.17, "volume_Å³": 35.9, "moment_μB": 0.0, "cell's_moment_μB": 0.4}, "moving_most_across_the_top": "N, 3.6 Å from the guest", "at_the_end": {"neighbours": {"Al": {"count": 1, "shortest_Å": 2.92, "mean_Å": 2.92}, "Ti": {"count": 8, "shortest_Å": 2.87, "mean_Å": 3.12}}, "charge_e": -1.13, "volume_Å³": 34.4, "moment_μB": 0.0, "cell's_moment_μB": 0.1}, "jump_Å": 2.56, "neighbours_left_behind": 3, "other_atoms_that_moved_over_1_Å": ["N 2.9", "Al 1.7", "Ti 1.5"], "band": [[0.0, 0.0], [0.5, 0.23], [0.9, 0.76], [1.2, 1.5], [1.7, 1.1], [2.1, 1.4], [2.4, 2.09], [2.6, 1.7], [2.6, 1.34], [2.6, 0.72], [2.6, 0.36]], "moved_with_spin": false, "rise_in_the_cell's_pressure_from_start_to_top_GPa": -0.43}, "notes_on_the_results": {"doubts": ["The motion across the top is chiefly that of other atoms, so the barrier of the hopping atom's own step may differ.", "The host settled by 1.4 eV around this guest, so its cell is no longer quite the one that other guests met."]}}], "run_times": ["a search for paths on the learned potential PET-MAD-S 1.6 (121 atoms): 4,864 s on 16 vCPUs (Intel Xeon).", "r²SCAN relaxations and elastic bands in our DFT code, for a guest in a void, 13 runs (121 atoms): 21 to 85 s each on one H100.", "searches for saddles and their ends with a learned potential, and not DFT, 9 runs (121 atoms): 11 to 147 s each on one shared H100.", "a search for paths on the learned potential PET-MAD-S 1.6, 3 runs (121 atoms): 1,421 to 2,314 s each on 4 vCPUs (AMD EPYC).", "searches for lower electronic states, and single points in r²SCAN, PBEsol and RPBE, in our DFT code, 9 runs (120 to 121 atoms): 34 to 173 s each on one H100.", "r²SCAN relaxation of an element's crystal in our DFT code (2 atoms): 18 s on 8 vCPUs (AMD EPYC).", "PBEsol relaxation of an element's crystal in our DFT code (2 atoms): 12 s on 8 vCPUs (AMD EPYC).", "RPBE relaxation of an element's crystal in our DFT code (2 atoms): 13 s on 8 vCPUs (AMD EPYC).", "searches for lower electronic states, and single points in r²SCAN, PBEsol and RPBE, in our DFT code, 2 runs (120 atoms): 34 to 71 s each on one H200."]}